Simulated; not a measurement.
{"material": "Cu(001) on B-ended TiB₂(0001) (aluminium diboride structure)", "family": "metal films on borides", "design": {"metal": "Cu(001)", "substrate": "TiB2(0001):B"}, "interface": "Cu(001) on B-ended TiB₂(0001) (aluminium diboride structure)", "metal_structure": "fcc", "model": "A clean film on a clean face, at 0 K. It is strained to a common cell with at least six of its atoms to a layer, and never to a smaller one or a multiple of that, even where the two lattices match, so it usually meets the face at many different sites. The work of adhesion is the work to part them, or twice the metal's surface energy if that is less. The contact angle follows from it by the Young–Dupré equation.", "method": "r²SCAN+rVV10 with PAW at 450 eV, in the DFT code. The learned potential PET-MAD searched for the face's reconstruction and the film's placing, and DFT relaxed the lowest that it found, with the ceramic's lower half held and the film's outer layers rigid. There is no dipole correction. Each material's crystal and surface energy, and an insulator's band edges, were calculated once beforehand, and aren't among this design's timed runs.", "check_against_measurements": {"summary": "The work of adhesion was compared with published wetting, mostly read at second hand (Samsonov 1973, Passerone 2006 and 2007, and others). Nearly all is of liquid drops, whose works were divided by 0.78, the median ratio of the liquids' measured tensions to the calculated surface energies. On 18 pairs, changes were 1.21 J/m² off, against 1.36 for predicting none. All 18 were calculated to wet fully, though 13 were measured at over 90°, perhaps on oxidised faces. Each value is then twice the metal's surface energy, whatever the substrate. With one disputed pair, Cu on TiB₂, the method is no better than predicting no change. The height is unchecked. Those pairs are all on TiB₂, ZrB₂ and HfB₂, so the other borides are unchecked, as are films of Sb, Bi and compounds.", "properties": {"work of adhesion": {"bar": "missed, with an error in a change of 1.21 J/m² where at most 0.45 was allowed, and 55% of signs right where 80% were needed", "least_change_taken_as_resolved": "1.3 J/m²"}}}, "work_of_adhesion_J_per_m2": 4.04, "work_to_part_J_per_m2": 4.24, "work_to_part_before_sides_relax_J_per_m2": 4.45, "work_to_part_by_PET_MAD_J_per_m2": 3.28, "contact_angle_degrees": 0, "metal_surface_energy_J_per_m2": 2.02, "ceramic_surface_energy_mean_of_both_faces_J_per_m2": 4.68, "first_layer_above_highest_ceramic_atom_angstrom": 1.74, "first_layer_to_nearest_ceramic_atom": {"Cu–Ti": {"least_angstrom": 3.05, "mean_angstrom": 3.4}, "Cu–B": {"least_angstrom": 2.12, "mean_angstrom": 2.17}}, "in_the_top_angstrom_of_a_cell_of_the_bare_face": "2 B", "area_angstrom2": 39.6, "film_principal_strains": [0.0396, 0.0003], "angle_as_laid_between_film_shortest_in_plane_bond_and_face_shortest_repeat_degrees": 0.0, "k_mesh": [5, 4, 1], "structure_relaxed_by_PET_MAD": {"cell_angstrom": [[0.0, 5.235, 0.0], [-7.556, 2.618, 0.0], [0.0, 0.0, 26.045]], "elements": ["Ti", "Ti", "Ti", "Ti", "Ti", "B", "B", "B", "B", "B", "B", "B", "B", "B", "B", "Ti", "Ti", "Ti", "Ti", "Ti", "B", "B", "B", "B", "B", "B", "B", "B", "B", "B", "Ti", "Ti", "Ti", "Ti", "Ti", "B", "B", "B", "B", "B", "B", "B", "B", "B", "B", "Cu", "Cu", "Cu", "Cu", "Cu", "Cu", "Cu", "Cu", "Cu", "Cu", "Cu", "Cu", "Cu", "Cu", "Cu", "Cu", "Cu", "Cu", "Cu", "Cu", "Cu", "Cu", "Cu", "Cu"], "positions_angstrom": [[-4.534, 2.618, 5.5], [-6.045, 5.235, 5.5], [-7.556, 2.618, 5.5], [-1.511, 2.618, 5.5], [-3.022, 5.235, 5.5], [-4.534, 4.363, 7.03], [-6.045, 6.98, 7.03], [-7.556, 4.363, 7.03], [-1.511, 4.363, 7.03], [-3.022, 1.745, 7.03], [-3.022, 3.49, 7.03], [-4.534, 6.108, 7.03], [-6.045, 3.49, 7.03], [-7.556, 6.108, 7.03], [-1.511, 0.873, 7.03], [-4.534, 2.618, 8.648], [-6.045, 5.235, 8.648], [0.0, 0.0, 8.648], [-1.511, 2.618, 8.648], [-3.022, 5.235, 8.648], [-4.534, 4.362, 10.259], [-6.042, 6.98, 10.259], [0.001, 1.746, 10.257], [-1.51, 4.362, 10.256], [-3.021, 1.746, 10.257], [-3.022, 3.489, 10.256], [-4.534, 6.108, 10.258], [-6.043, 3.491, 10.258], [0.001, 3.489, 10.256], [-1.51, 0.874, 10.256], [-4.532, 2.618, 11.895], [-6.043, 5.235, 11.895], [0.004, 0.0, 11.874], [-1.51, 2.618, 11.892], [-3.022, 5.236, 11.874], [-4.528, 4.362, 13.452], [-6.047, 6.98, 13.453], [-0.001, 1.73, 13.448], [-1.509, 4.372, 13.423], [-3.017, 1.73, 13.448], [-3.016, 3.504, 13.445], [-4.528, 6.106, 13.447], [-6.046, 3.489, 13.448], [-0.002, 3.504, 13.444], [-1.509, 0.862, 13.423], [-1.514, 5.23, 15.362], [-1.512, 7.849, 14.977], [-4.11, 7.861, 15.108], [-6.588, 7.859, 15.328], [-3.994, 5.241, 15.331], [-6.47, 10.479, 15.111], [-0.256, 3.882, 16.998], [-0.258, 6.594, 16.995], [-2.771, 6.594, 16.995], [-5.292, 6.55, 17.01], [-2.774, 9.118, 16.999], [-5.294, 9.167, 17.01], [-1.516, 5.238, 18.764], [-1.516, 7.856, 18.764], [-4.034, 7.856, 18.764], [-6.553, 7.856, 18.764], [-4.034, 5.238, 18.764], [-6.553, 10.474, 18.764], [-0.256, 3.93, 20.544], [-0.256, 6.547, 20.544], [-2.775, 6.547, 20.544], [-5.294, 6.547, 20.544], [-2.775, 9.165, 20.544], [-5.294, 9.165, 20.544]]}, "structure_relaxed_by_DFT": {"cell_angstrom": [[0.0, 5.235, 0.0], [-7.556, 2.618, 0.0], [0.0, 0.0, 26.045]], "elements": ["Ti", "Ti", "Ti", "Ti", "Ti", "B", "B", "B", "B", "B", "B", "B", "B", "B", "B", "Ti", "Ti", "Ti", "Ti", "Ti", "B", "B", "B", "B", "B", "B", "B", "B", "B", "B", "Ti", "Ti", "Ti", "Ti", "Ti", "B", "B", "B", "B", "B", "B", "B", "B", "B", "B", "Cu", "Cu", "Cu", "Cu", "Cu", "Cu", "Cu", "Cu", "Cu", "Cu", "Cu", "Cu", "Cu", "Cu", "Cu", "Cu", "Cu", "Cu", "Cu", "Cu", "Cu", "Cu", "Cu", "Cu"], "positions_angstrom": [[-4.534, 2.618, 5.5], [-6.045, 5.235, 5.5], [-7.556, 2.618, 5.5], [-1.511, 2.618, 5.5], [-3.022, 5.235, 5.5], [-4.534, 4.363, 7.03], [-6.045, 6.98, 7.03], [-7.556, 4.363, 7.03], [-1.511, 4.363, 7.03], [-3.022, 1.745, 7.03], [-3.022, 3.49, 7.03], [-4.534, 6.108, 7.03], [-6.045, 3.49, 7.03], [-7.556, 6.108, 7.03], [-1.511, 0.873, 7.03], [-4.534, 2.618, 8.648], [-6.045, 5.235, 8.648], [0.0, 0.0, 8.648], [-1.511, 2.618, 8.648], [-3.022, 5.235, 8.648], [-4.534, 4.363, 10.253], [-6.045, 6.981, 10.253], [-0.0, 1.745, 10.252], [-1.512, 4.363, 10.253], [-3.023, 1.745, 10.252], [-3.023, 3.49, 10.252], [-4.534, 6.107, 10.254], [-6.045, 3.49, 10.254], [0.0, 3.49, 10.252], [-1.512, 0.872, 10.253], [-4.539, 2.617, 11.873], [-6.042, 5.235, 11.873], [-0.002, -0.0, 11.862], [-1.512, 2.617, 11.871], [-3.021, 5.235, 11.862], [-4.53, 4.362, 13.424], [-6.05, 6.979, 13.424], [-0.002, 1.739, 13.423], [-1.511, 4.369, 13.416], [-3.022, 1.739, 13.423], [-3.022, 3.495, 13.423], [-4.53, 6.108, 13.426], [-6.05, 3.491, 13.426], [-0.002, 3.495, 13.424], [-1.512, 0.866, 13.416], [-1.517, 5.235, 15.355], [-1.515, 7.853, 14.924], [-4.133, 7.854, 15.063], [-6.605, 7.853, 15.284], [-3.985, 5.235, 15.286], [-6.457, 10.468, 15.067], [-0.255, 3.866, 16.936], [-0.257, 6.603, 16.936], [-2.777, 6.604, 16.936], [-5.294, 6.545, 16.947], [-2.775, 9.101, 16.936], [-5.294, 9.161, 16.947], [-1.515, 5.236, 18.665], [-1.515, 7.854, 18.665], [-4.034, 7.854, 18.665], [-6.553, 7.854, 18.665], [-4.034, 5.236, 18.665], [-6.553, 10.471, 18.665], [-0.256, 3.927, 20.446], [-0.256, 6.545, 20.446], [-2.775, 6.545, 20.446], [-5.294, 6.545, 20.446], [-2.775, 9.162, 20.446], [-5.294, 9.162, 20.446]]}, "work_of_adhesion_is_capped": "The calculated work to part is larger than the metal's own work of cohesion, so the work of adhesion is the latter. The work to part is the interface's, and a margin of under about 0.1 J/m² doesn't settle which would break first.", "run_times": ["search of a film's placings with PET-MAD (69 atoms): 36 s on 16 vCPUs (Intel Xeon).", "r²SCAN+rVV10 relaxation of a slab, 5 runs (24 to 69 atoms): 25 to 253 s each on 16 vCPUs (AMD EPYC, Intel Xeon)."]}